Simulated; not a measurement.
{"formula": "Co", "space_group": "P6_3/mmc", "property": "relaxed structure and ground state", "method": {"name": "vdW-DF3-opt2", "program": "VASP 6.6.1", "in_general": "The crystal is relaxed with density functional theory in VASP, a plane-wave PAW code, using vdW-DF3-opt2, a nonlocal van der Waals functional, with spin. DFT starts from a learned potential's guess (PET-MAD or PET-OMat) where that lies near the starting structure, and from the starting structure too where the guess goes far. A few collinear magnetic orders are tried wherever a moment survives, and the relaxation keeps the starting symmetry unless such an order lowers it. All this is at 0 K, for perfectly ordered crystals, without zero-point energy, spin–orbit coupling or a Hubbard U. VASP gives the energies, forces and stresses, and our own optimiser moves the atoms and the cell, with the stress corrected for the finite cutoff.", "caveats": ["This functional's exchange is a GGA's, which makes a magnetic insulator's gap far too narrow, or closes it. In our test rev-vdW-DF2 gave NiCl₂ 1.0 eV, where HSE06 gave 4.2."]}, "notes": ["This functional's exchange is a GGA's, which makes a magnetic insulator's gap far too narrow, or closes it. In our test rev-vdW-DF2 gave NiCl₂ 1.0 eV, where HSE06 gave 4.2."], "structure": {"cell": {"a": 2.473, "c": 3.995}, "sites": [["Co", "2c", "1/3", "2/3", 0.25]], "relaxed_in": "vdW-DF3-opt2", "starting_structure": "a measured one from the Crystallography Open Database", "before_relaxation": {"space_group": "P6_3/mmc", "cell": {"a": 2.507, "c": 4.07}, "sites": [["Co", "2c", "1/3", "2/3", 0.25]]}}, "values": {"volume_Å3_per_atom": 10.58, "density_g_per_cm3": 9.25, "formation_energy_eV_per_atom": 0.0, "band_gap_eV": 0.0, "magnetic_order": "ferromagnetic", "net_spin_moment_μB_per_formula_unit": 1.57, "largest_atomic_spin_moment_μB": 1.64}, "measured": ["Measured at an unlisted temperature: a = 2.507 Å and c = 4.070 Å (Taylor and Floyd, Acta Crystallographica, 1950; COD 9010967). The relaxed volume is 4.5% smaller."], "notes_on_the_results": {"notes": ["Relaxed Co: space group P6_3/mmc, 2 atoms in the primitive cell, 10.58 Å³ per atom, 9.25 g/cm³", "Neighbours: Co has 12 Co (6 at 2.46 and 6 at 2.47 Å) [anticuboctahedron].", "Formation energy: 0.000 eV per atom, from ferromagnetic hcp Co (space group P6_3/mmc).", "Magnetism: ferromagnetic, with a net moment of 1.57 μB per formula unit (μ₀M = 1.731 T). The moments within atomic spheres, whose radii are about 0.4 of each atom's shortest bond and so grow with it, are Co 1.64 μB.", "This is the lowest state found from nine collinear starts. On the structure relaxed from parallel spins, rougher runs with fewer k-points give the states these energies in meV per Co, by the share of Co–Co pairs that are opposed: parallel, 0; 1/4 at 2.46 Å and half at 3.48 Å, +118; half at 2.46 Å and 2/3 at 3.48 Å (1.1 μB on Co), +168; half at 2.46 Å and all at 3.48 Å (1.0 μB on Co), +187. With each relaxed and with the full k-points, the best other state lies 107 meV per Co higher. The list leaves out further states, from +200 up.", "Band gap (vdW-DF3-opt2): none, so it is a metal. The density of states at the Fermi level, averaged over about 0.1 eV, is 0.85 per eV per atom. Its spin polarisation is 63%, in favour of the minority spin."]}, "run_times": {"this_calculation": ["VASP, vdW-DF3-opt2 single point, 12 runs (light settings): from 17 s (2 atoms, 2,250 k-points) to 4.0 min (8 atoms, 640 k-points, spin-polarised) on 16 vCPUs, summing to 18 min.", "The learned potential PET-OMat, finite-difference Hessian to precondition DFT's relaxation, 4 runs: from 10 s (2 atoms) to 12 s (4 atoms) on 4 vCPUs (AMD EPYC), summing to 43 s.", "VASP, vdW-DF3-opt2 relaxation, 4 runs (spin-polarised): from 1.7 min (2 atoms, 2,560 k-points, 3 steps) to 6.9 min (4 atoms, 3,087 k-points, 3 steps) on 16 vCPUs, summing to 16 min.", "VASP, vdW-DF3-opt2 single point with band energies (2 atoms, 5,733 k-points, bands at 356 k-points, spin-polarised): 89 s on 16 vCPUs (Intel Xeon).", "Together these used 9.6 vCPU-hours."]}}